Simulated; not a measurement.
{"formula": "HfPt2Cu", "space_group": "P4/mmm", "property": "electric field gradients and quadrupole couplings", "method": {"name": "r²SCAN", "program": "dft", "known_error": "These runs use's own PAW data, which differ from the ground state's."}, "notes": ["The gradients are for atoms at rest. Vzz is the tensor's principal value of largest size. A coupling is the size of eQVzz/h, for the isotope's tabulated quadrupole moment Q (Stone, IAEA, INDC(NDS)-0833, 2021).", "Spin–orbit coupling is left out, which can move the gradients at and beside Hf and Pt. In our tests it moved some heavy elements' by next to nothing, and Bi's in Bi₂Se₃ by over half.", "We haven't compared a gradient at Pt with measurement, so the known error doesn't cover it."], "caution": "Some of these results are doubtful; see the notes after them.", "values": {"sites": {"Hf": {"Vzz_1e21_V_per_m2": 9.15, "asymmetry": 0.0, "isotope": "177Hf", "quadrupole_coupling_size_MHz": 745, "highest_NQR_line_MHz": 160}, "Pt": {"Vzz_1e21_V_per_m2": -19.2, "asymmetry": 0.0, "Vzz_axis": "along c (towards a neighbouring Pt)"}, "Cu": {"Vzz_1e21_V_per_m2": 5.43, "asymmetry": 0.0, "isotope": "63Cu", "quadrupole_coupling_size_MHz": 28.9, "highest_NQR_line_MHz": 14.4}}}, "structure": {"cell": {"a": 3.362, "c": 5.583}, "sites": [["Hf", "1a", 0, 0, 0], ["Pt", "2h", 0.5, 0.5, 0.2615], ["Cu", "1b", 0, 0, 0.5]], "relaxed_in": "r²SCAN", "starting_structure": "a calculated one from the Alexandria database"}, "ground_state": {"method": "r²SCAN", "program": "dft", "energy_above_hull_meV_per_atom": 37, "magnetic_order": "none"}, "notes_on_the_results": {"notes": ["By Löwdin's projections in the DFT code, Pt's d orbitals hold 8.99 electrons, and dxy + dx²−y² − (dxz + dyz)/2 − dz² is +0.10, with z along the axis of Vzz. These counts move charge from anions to cations, so they compare only between sites with like neighbours, and to about 0.03 electron. A positive imbalance makes Vzz more positive, but uneven p orbitals, which aren't counted, often outweigh it.", "The gradient at Pt is what is left of large parts that cancel.", "At Hf and Cu, a coarser mesh of k-points may change the gradient by up to a quarter, or by 0.04 × 10²¹ V/m² where it is small.", "The remaining notes are on the crystal's structure and ground state.", "The crystal lies 37 meV per atom above another structure of this formula, one from OQMD in space group I4/mmm."]}, "run_times": {"this_property": ["r²SCAN single point with electric field gradients (4 atoms, 16,128 k-points): 3.5 min on 4 vCPUs (Intel Xeon).", "r²SCAN single point with electric field gradients on a coarser k-mesh as a check (4 atoms, 6,358 k-points): 66 s on 4 vCPUs (Intel Xeon).", "r²SCAN single point (4 atoms, 3,136 k-points): 43 s on 4 vCPUs (Intel Xeon).", "Together these used 21 vCPU-minutes."]}}